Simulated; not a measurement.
{"formula": "MnCr2O4", "space_group": "Pnma", "property": "magnetic ground state among collinear orders", "method": {"name": "r²SCAN+U (U = 1.7 eV on Mn and 1 eV on Cr)", "program": "dft", "known_error": "On oxides and halides with a U in our tests, it told rightly whether a magnet has a net moment or is an antiferromagnet in 158 of 184, missed measured ordered moments by 0.3 μB on average, and gave an order to 10 of 11 that really have none. Its competing phases and elements may have used any of our builds. Put on one zero, their energies agreed within 0.13 meV per atom in nine of ten, but about one magnetic run in fifty ended in another state."}, "notes": ["The moments are spins alone, and a site's is that within a sphere whose radius is about 0.4 of its atom's shortest bond.", "A label such as Cr1 counts that element's sites, in the structure's order.", "In our tests on oxides, the gap in r²SCAN with a U missed measured ones by 0.5 eV on average, and was about as often too wide as too narrow."], "caution": "Some of these results are doubtful; see the notes after them.", "values": {"magnetic_order": "antiferromagnetic", "kind_of_order_is_decided_in_this_method": true, "net_moment_μB_per_formula_unit": 0.0, "site_moments_μB": {"Mn": [4.29, -4.29], "Cr1": [2.41, -2.41], "Cr2": [2.39, -2.39]}, "list_of_orders": [{"order": "the ground state's order (spins opposed in all of the Cr1–Mn pairs at 2.86 Å, all at 2.89 Å, all of the Cr2–Mn pairs at 3.03 Å, half of the Cr1–Cr2 pairs at 3.55 Å, none of the Cr1–Mn pairs at 4.10 Å, none at 4.12 Å, all of the Cr1–Cr2 pairs at 5.40 Å and half at 5.43 Å)", "energy_meV_per_magnetic_atom": -47}, {"order": "spins opposed in all of the Cr1–Mn pairs at 2.86 Å, all at 2.89 Å, all of the Cr2–Mn pairs at 3.03 Å, half of the Cr1–Cr2 pairs at 3.55 Å, none of the Cr1–Mn pairs at 4.10 Å, none at 4.12 Å, none of the Cr1–Cr2 pairs at 5.40 Å and half at 5.43 Å", "energy_meV_per_magnetic_atom": -47}, {"order": "spins opposed in all of the Cr1–Mn pairs at 2.86 Å, none at 2.89 Å, all of the Cr2–Mn pairs at 3.03 Å, half of the Cr1–Cr2 pairs at 3.55 Å, none of the Cr1–Mn pairs at 4.10 Å, all at 4.12 Å, all of the Cr1–Cr2 pairs at 5.40 Å and half at 5.43 Å", "energy_meV_per_magnetic_atom": -38}, {"order": "spins opposed in none of the Cr1–Mn pairs at 2.86 Å, all at 2.89 Å, none of the Cr2–Mn pairs at 3.03 Å, half of the Cr1–Cr2 pairs at 3.55 Å, all of the Cr1–Mn pairs at 4.10 Å, none at 4.12 Å, none of the Cr1–Cr2 pairs at 5.40 Å and half at 5.43 Å", "energy_meV_per_magnetic_atom": -30}, {"order": "Cr opposed to Mn (spins opposed in all of the Cr1–Mn pairs at 2.86 Å, all at 2.89 Å, all of the Cr2–Mn pairs at 3.03 Å, none of the Cr1–Cr2 pairs at 3.55 Å, all of the Cr1–Mn pairs at 4.10 Å, all at 4.12 Å, none of the Cr1–Cr2 pairs at 5.40 Å and none at 5.43 Å)", "energy_meV_per_magnetic_atom": -24}, {"order": "parallel spins", "energy_meV_per_magnetic_atom": 0}]}, "measured": ["Measured on MnCr2O4 (spinel, Fd-3m): saturation moment per atom 0.171 μB (net moment below Curie temperature, conical spiral structure).", "Measured on MnCr2O4 (phase not stated): saturation moment per atom 0.171 μB (4.2 K, measured at 10 kOe)."], "structure": {"cell": {"a": 8.993, "b": 2.902, "c": 10.441}, "sites": [["Mn", "4c", 0.2422, 0.25, 0.1583], ["Cr", "4c", 0.0552, 0.25, 0.3832], ["Cr", "4c", 0.0903, 0.25, 0.9008], ["O", "4c", 0.0903, 0.25, 0.5712], ["O", "4c", 0.3014, 0.25, 0.8308], ["O", "4c", 0.3818, 0.25, 0.5345], ["O", "4c", 0.4582, 0.25, 0.2843]], "relaxed_in": "r²SCAN+U (U = 1.7 eV on Mn and 1 eV on Cr)", "starting_structure": "a calculated one from the Open Quantum Materials Database"}, "ground_state": {"method": "r²SCAN+U", "program": "dft", "energy_above_hull_meV_per_atom": 75}, "notes_on_the_results": {"notes": ["By their coarse meshes of k-points, the list's energies can be several meV off.", "The crystal lies 75 meV per atom above another structure of this formula, a measured one (COD 9012051) in space group Fd-3m.", "Spins are opposed in all of the Cr1–Mn pairs at 2.85 Å and in all at 2.89 Å. The pairs that O bridges at over 140° are Cr–O–Mn at 4.07 Å (143°) and 4.18 Å (157°), all parallel; and Mn–O–Mn at 4.89 Å (159°), all parallel.", "This is the lowest state found from 66 collinear starts. The list's distances and energies, per Mn or Cr atom, are from rougher runs with fewer k-points, on the structure relaxed from parallel spins. With the two compared states relaxed and with the full k-points, this state lies 52 meV per Mn or Cr atom below parallel spins. The list leaves out further states, from −38 up."]}}